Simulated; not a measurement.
{"material": "amorphous Al₈₅Si₁₅ oxynitride with 50% N", "nominal_atomic_percent": {"Al": 37.61, "N": 27.88, "O": 27.88, "Si": 6.64}, "how_its_cells_were_made": "The learned potential PET-MAD-S 1.6 cooled 6 melts of about 103 atoms (starting temperature 3500 to 3700 K) at 76 to 81 K/ps, with its pressure corrected to DFT's, to 45% of their starting temperature, and then to 300 K in a few ps. VASP, in r²SCAN+rVV10 without spin, then relaxed each glass's atoms and volume at 0 K. Springs kept the hot anions from pairing. So fast a quench leaves more disorder than a real glass has, and the composition may really crystallise or unmix.", "cell": "Number 5 of 6. One cell's values scatter about the glass's.", "atoms_in_the_cell": {"Al": 39, "N": 29, "O": 29, "Si": 7}, "structure": {"method": "A learned potential's quench, last relaxed in r²SCAN+rVV10 by our DFT code.", "cubic_cell_side_angstrom": 10.394, "positions_angstrom": {"Al": [[4.56, 0.27, 7.22], [8.35, 0.83, 8.75], [9.54, 2.9, 6.85], [2.63, 6.2, 0.34], [1.25, 7.45, 8.2], [9.5, 3.59, 3.8], [5.8, 6.39, 0.26], [0.28, 8.43, 5.02], [4.36, 3.27, 3.85], [6.06, 7.72, 4.78], [4.36, 3.7, 1.07], [4.19, 7.42, 8.28], [4.17, 6.55, 2.67], [6.81, 6.96, 7.15], [9.02, 3.45, 9.59], [2.88, 7.32, 5.36], [7.9, 9.6, 6.48], [0.42, 10.36, 7.06], [2.77, 9.41, 9.4], [1.3, 4.45, 8.73], [7.06, 9.21, 1.72], [0.84, 3.61, 1.26], [6.14, 1.41, 2.33], [9.38, 6.4, 8.5], [5.99, 1.05, 5.17], [6.48, 4.19, 2.45], [6.14, 8.99, 8.87], [7.91, 6.3, 2.99], [10.01, 9.34, 10.15], [8.84, 5.3, 0.91], [2.73, 1.18, 1.56], [9.65, 8.26, 2.1], [0.88, 6.08, 3.0], [0.65, 1.44, 9.54], [2.11, 8.82, 2.22], [8.73, 0.33, 3.7], [3.63, 4.85, 6.25], [0.37, 5.67, 6.0], [9.02, 1.63, 1.45]], "N": [[7.8, 4.54, 3.84], [5.09, 7.69, 1.41], [2.66, 7.48, 9.35], [9.62, 6.43, 2.17], [3.36, 1.68, 7.63], [1.13, 10.17, 8.82], [9.31, 3.44, 1.03], [6.39, 8.58, 6.33], [2.02, 8.6, 4.2], [0.11, 3.01, 8.55], [7.1, 5.62, 1.4], [7.69, 3.58, 6.56], [6.14, 1.22, 7.03], [1.47, 0.65, 5.71], [4.72, 4.76, 2.78], [2.17, 5.52, 5.18], [3.17, 9.88, 0.78], [2.38, 6.88, 2.1], [4.0, 0.38, 5.34], [0.02, 3.81, 5.49], [0.84, 4.18, 3.06], [4.35, 9.31, 8.37], [9.42, 0.76, 10.21], [2.9, 3.04, 5.08], [0.57, 5.79, 7.77], [5.92, 2.29, 3.89], [5.98, 7.09, 8.87], [1.46, 4.83, 0.1], [7.75, 0.5, 2.16]], "O": [[7.17, 7.9, 3.34], [7.62, 0.25, 5.03], [5.31, 10.17, 2.39], [7.64, 2.46, 8.93], [6.05, 9.69, 0.12], [9.33, 1.11, 7.23], [1.58, 8.05, 6.56], [8.72, 5.2, 9.55], [4.29, 5.35, 0.19], [6.62, 6.12, 5.54], [3.93, 6.58, 6.76], [8.49, 6.7, 7.12], [0.61, 9.0, 1.25], [6.07, 2.87, 1.26], [9.56, 1.87, 3.31], [2.95, 4.24, 7.9], [10.33, 6.72, 4.63], [8.49, 8.62, 0.84], [3.58, 2.52, 2.25], [7.73, 9.67, 8.34], [1.31, 1.92, 0.77], [9.67, 9.21, 6.28], [9.69, 9.22, 3.62], [5.17, 4.17, 5.54], [4.41, 7.36, 4.27], [3.73, 2.7, 10.09], [2.24, 0.3, 3.01], [5.39, 3.58, 8.23], [10.13, 7.86, 9.15]], "Si": [[4.73, 9.3, 1.11], [2.84, 1.63, 6.03], [6.62, 2.72, 7.59], [6.84, 4.48, 5.34], [2.48, 10.2, 4.55], [1.57, 3.98, 4.63], [3.88, 2.99, 8.53]]}}, "density": {"method": "The volume that VASP's r²SCAN+rVV10 gave after the learned potential's quench.", "known_error": "It was 4% from the measured density (root mean square) in 45 oxide glasses and dense films.", "g_per_cm3": 3.13}, "thermal_conductivity": {"method": "Calculated by the harmonic theory of Allen and Feldman, in r²SCAN+rVV10 without spin, by our plane-wave PAW DFT code. That relaxed the cell's atoms again at its volume, to 0.003 eV/Å, and found its force constants by perturbation theory, at 500 eV and Γ. They were interpolated to 4×4×4 wavevectors, with the long-ranged forces of the Born charges. A mode's diffusivity sums its couplings to the others by the heat flux, and we gave that sum's delta function a Gaussian's standard deviation of 1.6 meV, which is four spacings of the lower half of the modes. The modes have Bose–Einstein statistics, and the structure is frozen at every temperature. Anharmonicity, the long free paths of sound waves, any electrons' heat and a film's interfaces are left out.", "known_error": "It usually reads low, and it failed its check on films. For about 55 bulk oxide glasses at room temperature, it gave a median 0.8 of the measured value, and 0.65 to 1.1 for eight in ten. About a quarter of those were measured as diffusivities, which we multiplied by our own heat capacities. For 19 oxide and nitride films the median was 0.8 too, but that range was 0.5 to 1.6, and it predicted the changes between one laboratory's films no better than assuming none. In–Zn and In–Ga–Zn oxides read 0.45 to 0.75, and no oxide of Hf or Zr could be checked. Other temperatures are nearly unchecked, and the cold values can be much lower still, as Si₃N₄'s was at 100 K.", "at_300_k_w_per_m_k": 1.46, "along_x_y_and_z_at_300_k_w_per_m_k": [1.43, 1.47, 1.48], "by_temperature_w_per_m_k": {"100 K": 0.535, "150 K": 0.869, "200 K": 1.13, "250 K": 1.32, "300 K": 1.46, "400 K": 1.64, "500 K": 1.75, "600 K": 1.81}}, "dielectric_response": {"method": "Perturbation theory in r²SCAN+rVV10 by our DFT code, on a shifted 2×2×2 mesh, with the ions' part from the harmonic modes at Γ. One soft mode can dominate that part in a cell.", "known_error": "These weren't themselves checked against measurements. In 356 oxide cells both constants were a median 2% above those of a method in VASP, whose static constant erred by about 25% against measured oxides. That one was 1.6 to 1.8 times too high for five of nine films with much La or Zr, and only 0.4 to 0.6 of the four highest measured constants, those of Nb₂O₅, SrTa₂O₆, LaLuO₃ and a bismuth borate.", "electronic_dielectric_constant": 3.56, "static_dielectric_constant": 9.52, "mean_born_charges_e": {"Al": 2.71, "N": -2.36, "O": -2.03, "Si": 3.06}}, "run_times": ["r²SCAN+rVV10 relaxation, perturbation theory with a field and Allen–Feldman sums in our DFT code (104 atoms): 305 s on 16 vCPUs (AMD EPYC)."]}